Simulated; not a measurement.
{"step": "Al(acac)Cl2* → Al(acac)Cl* + Cl*", "abbreviations": {"acac": "acetylacetonate, C5H7O2"}, "face": "θ-CuAl₂(001)", "about": "Part of a network of reactions for the thermal atomic layer deposition of CuAl2 on itself. The slab was cut from the crystal at rev-vdW-DF2's lattice (a = 6.044, c = 4.870 Å), and is 7.1 Å thick, with its lowest 55% of atoms held and Al outermost. In rev-vdW-DF2 it had the lowest surface energy of 29 endings of 9 low-index faces that aren't polar, each in its smallest cell, at chemical potentials midway between those of the film's equilibria with its two neighbouring solids. In rev-vdW-DF2's tests of this slab with Cl, CO and an adatom, a finer k-mesh than the energies' moved an energy of adsorption by up to 0.07 eV (5.8%), a wider cell (where the site was the same) by 0.02 eV (1.8%), and more held layers by 0.10 eV (8.0%), where the percentages are of those energies' mean size. The film is taken to be this form of the crystal, though it may grow in another, or be amorphous.", "method": "Plane-wave PAW DFT in our DFT code. rev-vdW-DF2 made the structures and vibrations, from starts that learned potentials proposed, and r²SCAN+rVV10, optB88-vdW and RPBE are single points on those structures. optB88-vdW is close kin to rev-vdW-DF2, so their agreement shows little, and RPBE has no dispersion, so it binds large fragments too weakly. A star marks what is adsorbed. Each fragment is alone in its cell on a clean face, where a film that grows is crowded and rough. Energies are electronic, with no zero-point energy unless they say so. The slab is Al80Cu30, with its lowest 60 atoms held, in a cell of 1.83 nm² by 25 Å, with a dipole correction. Its k-mesh is 2×2 shifted for structures and 3×3 for energies, which are extrapolated from a Gaussian smearing of 0.2 eV. Each energy had a search for lower electronic states. rev-vdW-DF2's also tested for a magnet, and the other methods have spin only where it found one. Wavenumbers are with the slab held still, so by the reduced mass the stretch of a bond to one of its atoms is too low, by up to about half where that atom is much the lighter. Reactants and products are each at their lowest found, and apart, from runs that aren't among those timed here. Free molecules and solids were relaxed in rev-vdW-DF2 too, in cells and meshes of their own, and each method has one cutoff for them and the slab. Atoms count as bonded within 1.22 times the sum of their covalent radii plus 0.1 Å, and hollows of different stacking aren't told apart.", "search": "The learned potential PET-MAD began 18 scans and 40 guesses with the bonds half made, and refined the lowest, which it also tried at 24 other places. Another learned potential climbed from 32 copies of the lowest tops. DFT tried 4 of the lowest paths, and a lower one may exist. Moves between sites and conformers are taken to be faster than the step. One calculator jumped between all these structures, which is the likely cause of any warning on its trajectory's energy.", "known_errors": ["Against 15 barriers of small molecules on Ru, Rh, Ir and NiAl, derived from measurements (three are those of functionals that match molecular beams, one of them RPBE), the mean absolute error was 0.41 eV (46% of the mean size) in rev-vdW-DF2, 0.50 (55%) in r²SCAN+rVV10, 0.35 (39%) in optB88-vdW and 0.16 (18%) in RPBE. On average rev-vdW-DF2 put the 7 from the gas 0.56 eV (77%) too low, the 5 splittings on the surface 0.29 eV (31%) too low and the 3 recombinations 0.28 eV (22%) too high. In rev-vdW-DF2, 29 differences between them of over 0.2 eV (0.87 on average) were 58% off, and 86% had the right sign. So rev-vdW-DF2 missed our pass mark (0.2 eV and 25%, with differences under 50% off and 85% right in sign). RPBE met it. Trends between faces are barely tested. No measured case had a halogen, a precursor or a large ligand, or was on Mo or a silicide.", "In all 26 whole reactions that were checked against tabulated enthalpies (of metal halides, carbonyls and RuO₄), all four methods put the way from the gaseous precursor to the film too far uphill, by a mean 1.6 to 1.9 eV a molecule (47% to 57% of the mean size). Their spread doesn't show this error, and how it's shared among the steps is unknown.", "A random 162 steps were searched again on PET-MAD alone, about three times as hard and from another seed. In rev-vdW-DF2 its top was over 0.1 eV lower (about 14% of a typical barrier) in 24, and that much higher in 11. Only 10 of the lower ones were converged saddles that lead to the products, and those were at most 0.5 eV lower.", "As a test of the program alone, VASP made r²SCAN+rVV10 single points on the same structures for 1099 steps of smaller fragments without spin. Its barriers differed from our DFT code's by a mean 0.004 eV (0.6% of their mean size), and by at most 0.03."], "outcome": "The top is a saddle that was converged on DFT's forces, with a negative curvature along its mode. DFT relaxations from its two sides gave the structures before and after it. Those could stop at 0.05 eV/Å, so either may be a shelf and no true minimum.", "top_above_the_reactants_eV": {"rev-vdW-DF2": 0.27, "r²SCAN+rVV10": 0.2, "optB88-vdW": 0.3, "RPBE": 0.22, "range": "0.10 eV, 40% of their mean size (0.10 eV without RPBE)"}, "top_above_the_free_molecule_eV": {"rev-vdW-DF2": -1.77, "r²SCAN+rVV10": -1.85, "optB88-vdW": -1.93, "RPBE": -0.17, "range": "1.76 eV, 123% of their mean size (0.16 eV without RPBE)", "signs": "agree"}, "reaction_energy_eV": {"rev-vdW-DF2": -0.05, "r²SCAN+rVV10": -0.06, "optB88-vdW": -0.12, "RPBE": -0.16, "range": "0.11 eV, of values near zero (0.07 eV without RPBE)", "signs": "agree"}, "rates": {"about": "By transition-state theory, at kT/h over the highest in free energy of the top and the two sides, with no tunnelling, diffusion or count of equivalent paths. Where two fragments meet, a constant is per site, and is to be multiplied by both coverages. The adsorbate's atoms vibrate harmonically on a rigid slab, with imaginary modes and those under 50 cm⁻¹ raised to that, which understates the entropy of what is loosely bound.", "°C": [200, 300, 400], "forward": {"rev-vdW-DF2_zero_point_change_to_the_top_eV": -0.01, "rev-vdW-DF2_prefactor_over_the_top_at_300_°C_per_s": "3.8e+12", "log10_rate_constant_per_s": {"rev-vdW-DF2": [9.7, 10.2, 10.6], "r²SCAN+rVV10": [10.5, 10.9, 11.1], "optB88-vdW": [9.4, 10.0, 10.4], "RPBE": [10.3, 10.7, 11.0], "range": [1.1, 0.9, 0.7], "range_without_RPBE": [1.1, 0.9, 0.7]}}, "backward": {"rev-vdW-DF2_zero_point_change_to_the_top_eV": -0.01, "rev-vdW-DF2_prefactor_over_the_top_at_300_°C_per_s": "1.7e+12", "log10_rate_constant_per_s": {"rev-vdW-DF2": [8.8, 9.4, 9.9], "r²SCAN+rVV10": [9.5, 10.0, 10.3], "optB88-vdW": [7.8, 8.6, 9.1], "RPBE": [8.3, 9.0, 9.5], "range": [1.7, 1.4, 1.2], "range_without_RPBE": [1.7, 1.4, 1.2]}}, "from_the_gas": {"about": "Of an ideal gas that is trapped at every collision, and then either leaves or takes this step, on 15 sites a nm².", "collisions_per_site_and_s_at_10_Pa": [5800.0, 5200.0, 4800.0], "log10_chance_per_collision": {"rev-vdW-DF2": [0.0, 0.0, 0.0], "r²SCAN+rVV10": [0.0, 0.0, 0.0], "optB88-vdW": [0.0, 0.0, 0.0], "RPBE": [-5.2, -5.4, -5.6], "range": [5.2, 5.4, 5.6], "range_without_RPBE": [0.0, 0.0, 0.0]}}}, "in_rev-vdW-DF2": {"apart": {"Al(acac)Cl2*": "Al to 2 Al; O to 1 Al (×2); C to 1 Al; Cl to 1 Al", "Al(acac)Cl*": "Al to 3 Al; O to 1 Al (×2); C to 1 Al", "Cl*": "Cl to 1 Al"}, "along_the_path": {"before": {"eV_against_the_top_on_the_structures_mesh": -0.24, "parting_Al1–Cl17_Å": 2.84, "bonded": "Al to 2 Al; O to 1 Al (×2); C to 1 Al; Cl to 1 Al"}, "top": {"eV_against_the_top_on_the_structures_mesh": 0.0, "parting_Al1–Cl17_Å": 4.25, "bonded": "Al to 3 Al; O to 1 Al (×2); C to 1 Al; Cl to 1 Al"}, "after": {"eV_against_the_top_on_the_structures_mesh": -0.12, "parting_Al1–Cl17_Å": 4.96, "bonded": "Al to 3 Al; O to 1 Al (×2); C to 1 Al; Cl to 2 Al"}}, "at_the_top": {"bonds_to_the_slab_Å": {"Al1–Al(s)": [2.67, 2.78, 3.12], "O7–Al(s)": [1.92], "C10–Al(s)": [2.17], "O15–Al(s)": [1.86], "Cl17–Al(s)": [2.22]}, "own_bonds_Å": {"C2–C6": 1.49, "Al1–O7": 1.85, "C6–O7": 1.42, "C6–C8": 1.35, "C8–C10": 1.47, "C10–C11": 1.52, "Al1–O15": 1.84, "C10–O15": 1.5, "Al1–Cl16": 2.12}, "bader_charge_e": "not given, as its basins were doubtful", "work_function_eV": {"clean": 4.06, "with_it": 4.23}, "largest_move_of_a_slab_atom_Å": 0.51, "wavenumbers_cm-1": "50i 54 58 59 86 88 120 139 171 184 193 228 249 257 259 290 329 370 382 407 481 505 560 571 584 702 724 825 844 920 987 1006 1014 1049 1137 1165 1277 1349 1358 1405 1417 1427 1436 1605 2906 2911 2963 2977 2995 3033 3058", "structure_Å": "Al1 0.00 0.00 2.24; C2 3.70 -0.54 3.47; H3 4.44 0.09 3.98; H4 4.22 -1.24 2.80; H5 3.18 -1.15 4.23; C6 2.71 0.28 2.72; O7 1.76 -0.51 2.02; C8 2.60 1.63 2.78; H9 3.37 2.13 3.38; C10 1.57 2.54 2.25; C11 1.14 3.58 3.28; H12 2.01 4.18 3.59; H13 0.39 4.26 2.85; H14 0.71 3.10 4.18; O15 0.33 1.77 1.88; Cl16 -0.64 -0.41 4.22; Cl17 -4.04 1.31 2.12; Al(s) -1.05 -1.03 0.01; Al(s) 2.18 -0.85 0.18; Al(s) -0.15 1.73 0.08; Al(s) 2.16 3.48 0.39; Al(s) -3.31 1.05 0.03"}}, "notes": ["Whatever has over nine atoms other than H is in a wider cell than the rest. Each energy is taken against its own cell's clean slab.", "No barrier was sought between the gas and its adsorbed state."], "doubts": ["Some of these results are doubtful; see the notes after them."], "notes_on_the_results": {"doubts": ["Al(acac)Cl* moves an atom of the slab by 0.79 Å, so it doesn't simply lie on the face as that was cut."]}, "run_times": ["a search for a fragment's poses with the learned potential PET-MAD (127 atoms): 1,161 s on 16 vCPUs (AMD EPYC).", "a search for a step's saddles with the learned potential PET-MAD (127 atoms): 1,704 s on 16 vCPUs (AMD EPYC).", "rev-vdW-DF2 search for a saddle and its ends in our DFT code, with the learned potential PET-MAD choosing the steps, 2 runs (127 atoms): 530 to 1,693 s each on 16 vCPUs (AMD EPYC).", "rev-vdW-DF2 relaxation of a slab in our DFT code (110 atoms): 31 s on 16 vCPUs (AMD EPYC).", "rev-vdW-DF2 single point on a slab in our DFT code, with a search for lower electronic states, 3 runs (110 to 127 atoms): 31 to 319 s each on 16 vCPUs (AMD EPYC).", "r²SCAN+rVV10 single point on a slab in our DFT code, with a search for lower electronic states, 2 runs (110 to 127 atoms): 165 to 237 s each on 16 vCPUs (AMD EPYC).", "optB88-vdW single point on a slab in our DFT code, with a search for lower electronic states, 2 runs (110 to 127 atoms): 66 to 98 s each on 16 vCPUs (AMD EPYC).", "RPBE single point on a slab in our DFT code, with a search for lower electronic states, 2 runs (110 to 127 atoms): 41 to 112 s each on 16 vCPUs (AMD EPYC).", "searches for saddles and their ends with a learned potential, and not DFT (127 atoms): 23 s on one shared H100.", "rev-vdW-DF2 force constants of an adsorbate by finite differences in our DFT code, 3 runs (127 atoms): 887 to 1,018 s each on 16 vCPUs (AMD EPYC)."]}